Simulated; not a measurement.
{"formula": "AlSiCN", "space_group": "P3m1", "property": "band gap under pressure", "method": {"name": "r²SCAN, from cells of slightly less and more volume with the shape and atoms relaxed, at 0 K", "program": "dft", "known_error": "In our tests of r²SCAN on nine mostly stiff crystals without moments, the gap's dE/d ln V was on average 1.0 eV from the measured one and its dE/dP 7 meV per GPa, though a soft crystal's error per GPa can be many times that."}, "notes": ["The remaining notes are on the crystal's structure and ground state.", "The gap in r²SCAN is typically 20 to 30% too narrow, by our tests."], "caution": "Some of these results are doubtful; see the notes after them.", "structure": {"cell": {"a": 3.091, "c": 5.022}, "sites": [["Al", "1a", 0, 0, 0], ["Si", "1b", "1/3", "2/3", 0.4894], ["C", "1a", 0, 0, 0.6011], ["N", "1b", "1/3", "2/3", 0.1293]], "relaxed_in": "r²SCAN", "starting_structure": "a calculated one from the Materials Project"}, "values": {"gap_slope_with_pressure_meV_per_GPa": -0.7, "gap_slope_with_log_volume_eV": 0.15, "least_direct_gap_slope_with_log_volume_eV": -8.87, "hydrostatic_bulk_modulus_GPa": 217}, "ground_state": {"method": "r²SCAN", "program": "dft", "energy_above_hull_meV_per_atom": 38, "band_gap_eV": 3.88, "magnetic_order": "none"}, "notes_on_the_results": {"notes": ["With 2% less and more volume (steps of 0.02 in ln V), and the shape and atoms relaxed, the pressure changes by +4.50 and −4.17 GPa, which is a bulk modulus of 217 GPa. Each 1% of volume changes a by 0.32% and c by 0.35%.", "The r²SCAN gap changes by −3 meV when squeezed and by +3 meV when stretched, so dE/d ln V is 0.15 eV and dE/dP is −0.7 meV per GPa.", "The least direct gap changes by +179 meV when squeezed and by −176 meV when stretched, so its dE/d ln V is −8.87 eV and its dE/dP is 40.9 meV per GPa.", "A slope of under 1 eV in the volume is within the method's error, so even its sign is unsure."]}, "run_times": {"this_property": ["r²SCAN relaxation in a fixed cell, 5 runs (4 atoms, 1,125 k-points): from 7 s (2 steps) to 13 s (5 steps) on 4 vCPUs (AMD EPYC), summing to 49 s.", "r²SCAN single point with band energies, 3 runs (4 atoms, bands at 69 k-points): from 3 s (288 k-points) to 5 s (243 k-points) on 4 vCPUs (AMD EPYC), summing to 11 s.", "Together these used 4.0 vCPU-minutes."]}}